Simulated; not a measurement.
{"formula": "CoNi7Si8", "space_group": "P-1", "property": "pair of antisites", "of": {"defect": "Co and Ni on each other's sites", "charge": 0}, "method": {"name": "r²SCAN supercell, relaxed in a fixed cell", "program": "dft", "known_error": "It wasn't checked against measurement; in seven tests a larger cell changed it by up to 0.34 eV, and may change it by more where the two atoms aren't neighbours or leave their sites."}, "notes": ["Two nearby atoms of unlike elements, from among Co, Ni and Si, were exchanged in a supercell of 64 atoms that repeats every 8.7 Å, and all atoms were relaxed in the fixed cell.", "An element's sites are numbered in the order in which the structure lists them.", "The remaining notes are on the crystal's structure and ground state.", "r²SCAN puts the magnetic metals Cr, Fe and Co too low in energy beside many of their compounds, so one that has been made can seem unstable, most of all where that element is among its competing phases."], "values": {"energy_to_exchange_two_nearby_atoms_eV": 0.0}, "structure": {"cell": {"a": 7.584, "b": 7.594, "c": 8.358, "alpha": 114.41, "beta": 114.36, "gamma": 95.2}, "sites": [["Co", "2i", 0.0947, 0.2865, 0.374], ["Ni", "2i", 0.0367, 0.3459, 0.8735], ["Ni", "2i", 0.1533, 0.9639, 0.1242], ["Ni", "2i", 0.2126, 0.9029, 0.6225], ["Ni", "2i", 0.2856, 0.5969, 0.3752], ["Ni", "2i", 0.3476, 0.5366, 0.8774], ["Ni", "2i", 0.4047, 0.2145, 0.6269], ["Ni", "2i", 0.4658, 0.1552, 0.1263], ["Si", "2i", 0.0152, 0.4361, 0.6228], ["Si", "2i", 0.0686, 0.9912, 0.3747], ["Si", "2i", 0.1823, 0.265, 0.1284], ["Si", "2i", 0.2335, 0.8173, 0.873], ["Si", "2i", 0.262, 0.6828, 0.1252], ["Si", "2i", 0.3176, 0.2359, 0.8755], ["Si", "2i", 0.4259, 0.51, 0.6218], ["Si", "2i", 0.4865, 0.0684, 0.3751]], "relaxed_in": "r²SCAN", "starting_structure": "an ordered model of a disordered alloy, made by putting other elements into a structure from the Materials Project or the Crystallography Open Database and relaxing it with the learned potential PET-OMat"}, "ground_state": {"method": "r²SCAN", "program": "dft", "energy_above_hull_meV_per_atom": 2, "magnetic_order": "none"}, "notes_on_the_results": {"notes": ["The cheapest pair is Co–Ni6 (2.72 Å), whose exchange takes 0.00 eV.", "The mean distance to the atoms that were nearest to each site goes from 2.30 to 2.33 Å with Ni on Co's site (6 Si) and from 2.33 to 2.30 Å with Co on Ni6's site (6 Si).", "A learned potential (PET-OMat) gave DFT its first guesses, and found no other low minimum by pushing the atoms around this pair, leaving aside any in which it goes back. Also relaxed: Co–Ni5 (3.33 Å), 0.01 eV higher; Co–Ni7 (4.16 Å), 0.01 eV higher; Co–Ni7 (4.10 Å), 0.01 eV higher; Co–Ni4 (2.65 Å), 0.01 eV higher; Co–Ni1 (4.19 Å), 0.01 eV higher; Co–Ni3 (2.64 Å), 0.01 eV higher; Co–Ni1 (4.08 Å), 0.01 eV higher; Co–Ni7 (4.22 Å), 0.01 eV higher; Co–Ni1 (4.22 Å), 0.01 eV higher; Co–Ni7 (4.24 Å), 0.01 eV higher; Co–Ni1 (4.24 Å), 0.02 eV higher; Co–Ni2 (2.70 Å), 0.02 eV higher. Further pairs were relaxed only with that potential, which puts Ni3–Si8 (2.26 Å), Ni1–Si5 (2.26 Å), Ni5–Si6 (2.27 Å) and 87 more higher, though it can misrank them."]}, "run_times": {"this_property": ["The learned potential PET-OMat, relaxations of a supercell with an antisite pair (64 atoms, 103 defect positions): 61 s on 16 vCPUs (Intel Xeon).", "r²SCAN relaxation in a fixed cell, 14 runs (64 atoms, 24 k-points, 4 steps): 59 to 91 s each on 16 vCPUs (AMD EPYC), summing to 17 min.", "r²SCAN single point, 39 runs (64 atoms): from 1.8 min (24 k-points, spin-polarised) to 6.7 min (200 k-points) on 16 vCPUs (AMD EPYC), summing to 2.2 h.", "r²SCAN single point (32 atoms, 400 k-points): 8 s on one H100 GPU.", "r²SCAN single point (32 atoms, 48 k-points): 32 s on 4 vCPUs (Intel Xeon 6975P-C).", "Together these used 39 vCPU-hours and 8 s of an H100.", "Its runs, timed or not, include those on the perfect crystal."]}}